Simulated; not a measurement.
{"formula": "Ca2Ir2In", "space_group": "Immm", "property": "surface energy and work function", "of": {"face": "(1 0 1)", "termination": "half a plane of In, with Ca at 0.79 Å beneath it as cut"}, "method": {"name": "r²SCAN on a slab", "program": "dft", "known_error": "In our r²SCAN tests, work functions were 0.2 eV too low on average and up to 0.7 (37 faces of 16 crystals), and five elements' mean surface energies within 21% of measurement; compounds' are untested."}, "notes": ["The surface stress is rough: in our test on one face of a metal, it went from 0.8 to 1.9 N/m with the mesh and the thickness.", "The cut leaves half of one plane on each side, and a face that ends in a whole plane can have very different values.", "The cut breaks 14.0 Ca–In (3.37 to 3.43 Å), 14.0 Ca–Ir (3.06 Å), 10.5 Ca–Ca (3.58 to 3.71 Å) and 7.0 Ir–In (2.72 Å) bonds per nm², for the two new faces together.", "The slab is bare and stoichiometric. A learned potential (PET-OMat) chose its cut and starting positions, from which r²SCAN relaxed it. A reconstruction may have been missed, and no other thickness was tried.", "The values leave out spin–orbit coupling."], "values": {"surface_energy_J_per_m2": 1.19, "work_function_eV": 3.11, "tensile_surface_stress_averaged_over_directions_N_per_m": 2.1, "outer_atoms_move_out_from_slab_middle_A": {"In": -0.24}}, "structure": {"cell": {"a": 4.286, "b": 5.849, "c": 8.771}, "sites": [["Ca", "4i", 0, 0, 0.296], ["Ir", "4g", 0, 0.2867, 0], ["In", "2b", 0, 0.5, 0.5]], "relaxed_in": "r²SCAN", "starting_structure": "a calculated one from the Alexandria database", "slab": {"atoms": 40, "thickness_A": 15.4, "surface_cell": {"a": 5.69, "b": 10.04, "gamma": 91.8}}}, "ground_state": {"method": "r²SCAN", "program": "dft", "energy_above_hull_meV_per_atom": 12, "magnetic_order": "none"}, "notes_on_the_results": {"notes": ["Another cut of this face gives 1.25 J/m², as the mean of its two sides.", "The remaining notes are on the crystal's structure and ground state.", "Spin–orbit coupling takes the ground state's density of states at the Fermi level from 0.36 to 0.49 per eV per atom."]}, "run_times": {"this_property": ["The learned potential PET-OMat, first guess at the structure, which DFT may not use (5 atoms): 11 s on 4 vCPUs (AMD EPYC).", "The learned potential PET-OMat, screening and relaxations of candidate slabs, 3 runs (at most 112 atoms): from 32 s (1 face) to 1.8 min (12 faces) on 16 vCPUs, summing to 2.9 min.", "r²SCAN relaxation in a fixed cell, 5 runs (cell with vacuum): from 17 s (20 atoms, 63 k-points, 4 steps) to 2.2 min (40 atoms, 28 k-points, 6 steps) on 16 vCPUs, summing to 4.3 min.", "r²SCAN single point, 8 runs: from 19 s (20 atoms, 130 k-points, cell with vacuum) to 1.7 min (40 atoms, 60 k-points, cell with vacuum) on 16 vCPUs, summing to 6.0 min.", "r²SCAN single point, 2 runs (5 atoms): 39 s (1,700 k-points) and 84 s (1,950 k-points) on 4 vCPUs (Intel Xeon).", "Together these used 3.7 vCPU-hours.", "These runs were for 5 cuts of its faces together."]}}